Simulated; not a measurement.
{"formula": "W2C", "space_group": "P-31m", "property": "dilute substitutional solute", "of": {"solute": "Mg", "on_the_site_of": "W"}, "method": {"name": "r²SCAN supercell, relaxed in a fixed cell and corrected for its strain", "program": "dft", "known_error": "In pure non-magnetic metals, plain r²SCAN missed 22 measured heats of solution by 0.13 eV on average and up to 0.5, 32 changes of volume by 0.6 Å³ and up to 3.8, with transition metals' the worst, and 18 bindings with a vacancy by 0.07 eV and up to 0.2, and all three heats at saturation were 0.3 to 0.7 eV too high; no compound was checked."}, "notes": ["One atom of Mg took the place of one of W in a supercell of 72 atoms that repeats every 9.5 Å, and the atoms were relaxed in the fixed cell.", "The values leave out spin–orbit coupling."], "caution": "The crystal's structure or ground state is in some doubt; see the notes after the results.", "values": {"replaces": "W", "heat_of_solution_from_its_element_eV": 0.01, "chemical_potential_of_the_replaced_atom_for_that_heat_from_its_element_eV": 0.0, "heat_of_solution_at_saturation_eV": 0.01, "change_of_volume_Å3_per_solute_atom": 0.8}, "structure": {"cell": {"a": 5.226, "c": 4.744}, "sites": [["W", "6k", 0.3321, 0, 0.2476], ["C", "1a", 0, 0, 0], ["C", "2d", "1/3", "2/3", 0.5]], "relaxed_in": "r²SCAN", "starting_structure": "a calculated one from the Open Quantum Materials Database"}, "ground_state": {"method": "r²SCAN", "program": "dft", "energy_above_hull_meV_per_atom": 127, "magnetic_order": "none"}, "notes_on_the_results": {"notes": ["Its heat of solution on W is 0.01 eV, counted from hcp Mg (space group P6_3/mmc). By these energies the host lies above a mixture of other phases, and so can't grow in equilibrium. The conditions that those would set stand in for its growth, with a chemical potential, counted from the element at 0 K, of 0.00 eV for W. None of the compounds of Mg that were calculated would form first in that growth, so the heat at saturation is the same. With little or no cost even then, it may dissolve far beyond the dilute limit, or form a compound that isn't listed. The other elements' sites weren't calculated, and may be cheaper. The host lies 127 meV per atom above its competing phases of other formulas, and is taken as level with them for the chemical potentials, which is a convention: setting them by the host and some of those phases could move a heat by many times that much.", "Relaxing moves the nearest atoms: 3 C by 0.03 Å outwards. The Mg ends 0.08 Å off the site, and as nearest neighbours has 3 C at 2.15 Å. By the cell's stress and the host's bulk modulus, each atom of Mg would swell the crystal by 0.8 Å³, or 7% of a mean atom's volume. This state has no moments, and no run started with one on the solute.", "No site between the atoms was calculated. The cell was relaxed again after the Mg had been pushed 0.3 Å off its place, so that no symmetry could hold it. That gained no more than 0.02 eV. A lower form may still have been missed. Zero-point motion and the entropy of vibrations are left out.", "The remaining notes are on the crystal's structure and ground state.", "Another structure of this formula, one from the Materials Project in space group Pbcn, lies 16 meV per atom below the crystal."]}, "run_times": {"this_property": ["Choice of a supercell: 2 s on 16 vCPUs (AMD EPYC).", "r²SCAN single point (9 atoms, 1,536 k-points): 30 s on 4 vCPUs (AMD EPYC).", "r²SCAN single point (9 atoms, 1,536 k-points): 3 s on one H100 GPU.", "r²SCAN single point, 3 runs: from 7 s (9 atoms, 1,536 k-points) to 5.0 min (72 atoms, 192 k-points) on 16 vCPUs (AMD EPYC), summing to 6.9 min.", "r²SCAN relaxation in a fixed cell, 3 runs (72 atoms, 3×3×3 k-mesh): from 1.8 min (6 steps) to 1.9 min (7 steps) on 16 vCPUs (AMD EPYC), summing to 5.4 min.", "Together these used 3.3 vCPU-hours and 3 s of an H100.", "Its runs, timed or not, include those on the perfect crystal, but not any shared ones behind its elements' energies and its competing phases."]}}